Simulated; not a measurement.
{"formula": "CaLaCrSnO6", "space_group": "Pc", "property": "infrared spectrum", "method": {"name": "r²SCAN+U (U = 1 eV on Cr), from the harmonic vibrations at Γ and the Born charges, with those charges from Berry phases, and with the electronic permittivity in HSE06", "program": "dft", "known_error": "In our tests of r²SCAN on 200 measured infrared and Raman lines of 41 crystals, half of the frequencies were within 1.6% and nine in ten within 7%, soft ones worst, but no intensity was compared with a measurement; none of those tests was on a magnet."}, "notes": ["In our tests HSE06's electronic permittivity was 5% below the measured one in MnO, and 7 to 25% below PBEsol+U's in four oxides.", "By symmetry, the optical modes are 28A′ + 29A″, seen in both Raman and infrared spectra.", "Only a few kinds of bond are examined in naming a mode's motion, so it may also stretch others.", "The lines are at their harmonic, transverse frequencies. Stability away from Γ wasn't calculated. Intensities are areas, averaged over directions and for a mole of the formula as it's written. A relative one has the largest as 100. Brackets give the direction of the field that is absorbed. Only the main shares of the kinetic energy are given.", "The values leave out spin–orbit coupling.", "The remaining notes are on the crystal's structure and ground state.", "In our tests on oxides, the gap in r²SCAN with a U missed measured ones by 0.5 eV on average, and was about as often too wide as too narrow.", "r²SCAN+U can choose the wrong magnetic order, or give one to a crystal that really has none."], "caution": "Some of these results are doubtful; see the notes after them.", "structure": {"cell": {"a": 5.531, "b": 5.615, "c": 9.597, "beta": 124.97}, "sites": [["Ca", "2a", 0, 0.2024, 0], ["La", "2a", 0.4782, 0.287, 0.4991], ["Cr", "2a", 0.2375, 0.2501, 0.7501], ["Sn", "2a", 0.7362, 0.2501, 0.2484], ["O", "2a", 0.0748, 0.035, 0.294], ["O", "2a", 0.3906, 0.4597, 0.2013], ["O", "2a", 0.4785, 0.0417, 0.7052], ["O", "2a", 0.5758, 0.2722, 0.9956], ["O", "2a", 0.909, 0.2225, 0.5031], ["O", "2a", 0.9938, 0.4536, 0.7973]], "relaxed_in": "r²SCAN+U (U = 1 eV on Cr)", "starting_structure": "a calculated one from the Alexandria database"}, "values": {"infrared_active_lines": 57, "strongest_line_cm-1": 397, "its_intensity_km_per_mol": 927, "total_intensity_km_per_mol": 8702, "highest_polar_longitudinal_frequency_cm-1": 718, "lines": [{"frequency_cm-1": 101, "symmetry": "A′ (⊥ b)", "relative_intensity": 0, "raman_active": true, "kinetic_energy": "La 82%"}, {"frequency_cm-1": 101, "symmetry": "A″ (∥ b)", "relative_intensity": 0, "raman_active": true, "kinetic_energy": "La 55%, Sn 21%"}, {"frequency_cm-1": 112, "symmetry": "A″ (∥ b)", "relative_intensity": 0, "raman_active": true, "kinetic_energy": "La 81%"}, {"frequency_cm-1": 138, "symmetry": "A′ (⊥ b)", "relative_intensity": 3, "raman_active": true, "kinetic_energy": "O 50%, Sn 25%, Ca 17%"}, {"frequency_cm-1": 144, "symmetry": "A′ (⊥ b)", "relative_intensity": 5, "raman_active": true, "kinetic_energy": "O 37%, Ca 20%, La 19%"}, {"frequency_cm-1": 150, "symmetry": "A″ (∥ b)", "relative_intensity": 2, "raman_active": true, "kinetic_energy": "Sn 35%, La 31%, O 16%"}, {"frequency_cm-1": 154, "symmetry": "A′ (⊥ b)", "relative_intensity": 20, "raman_active": true, "kinetic_energy": "La 66%"}, {"frequency_cm-1": 160, "symmetry": "A″ (∥ b)", "relative_intensity": 20, "raman_active": true, "kinetic_energy": "La 60%"}, {"frequency_cm-1": 168, "symmetry": "A′ (⊥ b)", "relative_intensity": 30, "raman_active": true, "kinetic_energy": "La 34%, O 28%, Ca 19%"}, {"frequency_cm-1": 169, "symmetry": "A″ (∥ b)", "relative_intensity": 0, "raman_active": true, "kinetic_energy": "O 82%"}, {"frequency_cm-1": 170, "symmetry": "A′ (⊥ b)", "relative_intensity": 24, "raman_active": true, "kinetic_energy": "Ca 61%, O 20%"}, {"frequency_cm-1": 182, "symmetry": "A″ (∥ b)", "relative_intensity": 2, "raman_active": true, "kinetic_energy": "Ca 45%, O 25%, Cr 18%"}, {"frequency_cm-1": 182, "symmetry": "A′ (⊥ b)", "relative_intensity": 3, "raman_active": true, "kinetic_energy": "Ca 54%, Cr 20%"}, {"frequency_cm-1": 186, "symmetry": "A″ (∥ b)", "relative_intensity": 0, "raman_active": true, "kinetic_energy": "Sn 75%"}, {"frequency_cm-1": 198, "symmetry": "A″ (∥ b)", "relative_intensity": 4, "raman_active": true, "kinetic_energy": "O 53%, Ca 39%"}, {"frequency_cm-1": 202, "symmetry": "A″ (∥ b)", "relative_intensity": 0, "raman_active": true, "kinetic_energy": "O 52%, Ca 40%"}, {"frequency_cm-1": 222, "symmetry": "A″ (∥ b)", "relative_intensity": 11, "raman_active": true, "kinetic_energy": "Ca 68%, O 23%"}, {"frequency_cm-1": 235, "symmetry": "A′ (⊥ b)", "relative_intensity": 7, "raman_active": true, "kinetic_energy": "Ca 57%, O 32%"}, {"frequency_cm-1": 250, "symmetry": "A″ (∥ b)", "relative_intensity": 2, "raman_active": true, "kinetic_energy": "O 51%, Cr 43%"}, {"frequency_cm-1": 256, "symmetry": "A″ (∥ b)", "relative_intensity": 1, "raman_active": true, "kinetic_energy": "O 76%"}, {"frequency_cm-1": 265, "symmetry": "A′ (⊥ b)", "relative_intensity": 3, "raman_active": true, "kinetic_energy": "O 77%"}, {"frequency_cm-1": 269, "symmetry": "A′ (⊥ b)", "relative_intensity": 49, "raman_active": true, "kinetic_energy": "O 60%, Sn 33%"}, {"frequency_cm-1": 272, "symmetry": "A″ (∥ b)", "relative_intensity": 36, "raman_active": true, "kinetic_energy": "O 72%, Sn 16%"}, {"frequency_cm-1": 275, "symmetry": "A′ (⊥ b)", "relative_intensity": 19, "raman_active": true, "kinetic_energy": "O 55%, Sn 25%, Ca 16%"}, {"frequency_cm-1": 277, "symmetry": "A′ (⊥ b)", "relative_intensity": 32, "raman_active": true, "kinetic_energy": "O 62%, Sn 23%"}, {"frequency_cm-1": 296, "symmetry": "A″ (∥ b)", "relative_intensity": 41, "raman_active": true, "kinetic_energy": "O 44%, Sn 31%, Cr 24%"}, {"frequency_cm-1": 300, "symmetry": "A′ (⊥ b)", "relative_intensity": 3, "raman_active": true, "kinetic_energy": "O 88%"}, {"frequency_cm-1": 317, "symmetry": "A′ (⊥ b)", "relative_intensity": 7, "raman_active": true, "kinetic_energy": "O 57%, Cr 29%"}, {"frequency_cm-1": 318, "symmetry": "A″ (∥ b)", "relative_intensity": 1, "raman_active": true, "kinetic_energy": "O 40%, Cr 25%, Ca 17%"}, {"frequency_cm-1": 321, "symmetry": "A′ (⊥ b)", "relative_intensity": 4, "raman_active": true, "kinetic_energy": "O 46%, Cr 38%"}, {"frequency_cm-1": 328, "symmetry": "A′ (⊥ b)", "relative_intensity": 1, "raman_active": true, "kinetic_energy": "O 80%"}, {"frequency_cm-1": 343, "symmetry": "A″ (∥ b)", "relative_intensity": 40, "raman_active": true, "kinetic_energy": "O 69%, Cr 24%"}, {"frequency_cm-1": 348, "symmetry": "A″ (∥ b)", "relative_intensity": 1, "raman_active": true, "kinetic_energy": "O 96%"}, {"frequency_cm-1": 355, "symmetry": "A″ (∥ b)", "relative_intensity": 27, "raman_active": true, "kinetic_energy": "O 61%, Cr 30%"}, {"frequency_cm-1": 370, "symmetry": "A″ (∥ b)", "relative_intensity": 10, "raman_active": true, "kinetic_energy": "O 65%, Cr 25%"}, {"frequency_cm-1": 380, "symmetry": "A′ (⊥ b)", "relative_intensity": 58, "raman_active": true, "kinetic_energy": "Cr 43%, O 43%"}, {"frequency_cm-1": 385, "symmetry": "A′ (⊥ b)", "relative_intensity": 85, "raman_active": true, "kinetic_energy": "O 58%, Cr 38%"}, {"frequency_cm-1": 397, "symmetry": "A′ (⊥ b)", "relative_intensity": 100, "raman_active": true, "kinetic_energy": "O 62%, Cr 32%"}, {"frequency_cm-1": 412, "symmetry": "A″ (∥ b)", "relative_intensity": 0, "raman_active": true, "kinetic_energy": "O 98%"}, {"frequency_cm-1": 422, "symmetry": "A′ (⊥ b)", "relative_intensity": 0, "raman_active": true, "kinetic_energy": "O 91%"}, {"frequency_cm-1": 426, "symmetry": "A′ (⊥ b)", "relative_intensity": 5, "raman_active": true, "kinetic_energy": "O 99%"}, {"frequency_cm-1": 428, "symmetry": "A″ (∥ b)", "relative_intensity": 3, "raman_active": true, "kinetic_energy": "O 65%, Cr 25%"}, {"frequency_cm-1": 436, "symmetry": "A′ (⊥ b)", "relative_intensity": 4, "raman_active": true, "kinetic_energy": "O 97%"}, {"frequency_cm-1": 469, "symmetry": "A″ (∥ b)", "relative_intensity": 0, "raman_active": true, "kinetic_energy": "O 92%"}, {"frequency_cm-1": 514, "symmetry": "A″ (∥ b)", "relative_intensity": 11, "raman_active": true, "kinetic_energy": "O 83%"}, {"frequency_cm-1": 534, "symmetry": "A″ (∥ b)", "relative_intensity": 0, "raman_active": true, "kinetic_energy": "O 100%", "motion": "stretches Sn–O and Cr–O"}, {"frequency_cm-1": 534, "symmetry": "A′ (⊥ b)", "relative_intensity": 0, "raman_active": true, "kinetic_energy": "O 100%", "motion": "stretches Sn–O and Cr–O"}, {"frequency_cm-1": 538, "symmetry": "A′ (⊥ b)", "relative_intensity": 0, "raman_active": true, "kinetic_energy": "O 100%", "motion": "stretches Sn–O and Cr–O"}, {"frequency_cm-1": 569, "symmetry": "A′ (⊥ b)", "relative_intensity": 0, "raman_active": true, "kinetic_energy": "O 93%", "motion": "stretches Sn–O and Cr–O"}, {"frequency_cm-1": 570, "symmetry": "A″ (∥ b)", "relative_intensity": 3, "raman_active": true, "kinetic_energy": "O 92%", "motion": "stretches Cr–O and Sn–O"}, {"frequency_cm-1": 575, "symmetry": "A″ (∥ b)", "relative_intensity": 94, "raman_active": true, "kinetic_energy": "O 93%", "motion": "stretches Sn–O and Cr–O"}, {"frequency_cm-1": 585, "symmetry": "A′ (⊥ b)", "relative_intensity": 88, "raman_active": true, "kinetic_energy": "O 94%", "motion": "stretches Sn–O and Cr–O"}, {"frequency_cm-1": 588, "symmetry": "A″ (∥ b)", "relative_intensity": 2, "raman_active": true, "kinetic_energy": "O 94%", "motion": "stretches Sn–O and Cr–O"}, {"frequency_cm-1": 599, "symmetry": "A′ (⊥ b)", "relative_intensity": 71, "raman_active": true, "kinetic_energy": "O 95%", "motion": "stretches Sn–O and Cr–O"}, {"frequency_cm-1": 670, "symmetry": "A″ (∥ b)", "relative_intensity": 0, "raman_active": true, "kinetic_energy": "O 98%", "motion": "stretches Sn–O and Cr–O"}, {"frequency_cm-1": 701, "symmetry": "A″ (∥ b)", "relative_intensity": 1, "raman_active": true, "kinetic_energy": "O 100%", "motion": "stretches Sn–O and Cr–O"}, {"frequency_cm-1": 718, "symmetry": "A′ (⊥ b)", "relative_intensity": 0, "raman_active": true, "kinetic_energy": "O 100%", "motion": "stretches Sn–O and Cr–O"}]}, "ground_state": {"method": "r²SCAN+U", "program": "dft", "energy_above_hull_meV_per_atom": 33, "magnetic_order": "ferromagnetic"}, "notes_on_the_results": {"notes": ["The second strongest line, at 575 cm⁻¹, is 94% as strong as the strongest, so a small error could make them change places.", "The Born charges, as means over directions and each element's atoms, are 2.46 for Ca, 4.24 for La, 3.31 for Cr, 4.41 for Sn and −2.40 for O. A line's dipole needn't follow from the mean Born charges, since their principal values run from −3.29 to −1.59 for O.", "The remaining notes are on the crystal's structure and ground state.", "The gap depends on the magnetic order: on the k-points of the final runs in r²SCAN+U, an order with opposed spins at +1.3 meV per Cr has a gap about 0.3 eV wider than the given order's."]}, "run_times": {"this_property": ["r²SCAN+U finite-difference Γ-point phonons with their ground state (20 atoms, 75 k-points, spin-polarised): 13 min on 16 vCPUs (AMD EPYC).", "r²SCAN+U single point with Berry-phase polarisation, 61 runs (20 atoms, 120 k-points, spin-polarised): 25 to 45 s each on 16 vCPUs (AMD EPYC), summing to 36 min.", "HSE06 single point (20 atoms, 24 k-points, spin-polarised): 57 s on 16 vCPUs (AMD EPYC).", "HSE06 DFPT permittivity and Born charges with their ground state (20 atoms, 24 k-points, further k-points of its own for the field's response, spin-polarised): 4.8 min on 32 vCPUs (AMD EPYC).", "Together these used 16 vCPU-hours."]}}